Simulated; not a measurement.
{"formula": "Ni4PdCu7", "space_group": "P-1", "property": "plasma frequency and Fermi velocity", "method": {"name": "r²SCAN", "program": "The DFT code and BoltzTraP2 26.3.1", "known_error": "In our tests on 28 metals, its plasma frequencies missed the measured ones by 13% in the median and were mostly too high, most of all in the magnets Fe and FeSn, at 1.7 and 2.6 times the measured."}, "notes": ["These are the figures of the magnetic order that is given, and can change much with that order."], "caution": "Some of these results are doubtful; see the notes after them.", "structure": {"cell": {"a": 4.348, "b": 5.089, "c": 6.657, "alpha": 100.95, "beta": 108.47, "gamma": 89.94}, "sites": [["Ni", "2i", 0.0005, 0.1714, 0.6606], ["Ni", "2i", 0.497, 0.5871, 0.3363], ["Pd", "1a", 0, 0, 0], ["Cu", "1c", 0, 0.5, 0], ["Cu", "2i", 0.0023, 0.3385, 0.3382], ["Cu", "2i", 0.4913, 0.9156, 0.6618], ["Cu", "2i", 0.4975, 0.2587, 0.9988]], "relaxed_in": "r²SCAN", "starting_structure": "a calculated one from the Alexandria database"}, "values": {"plasma_frequency_eV": null, "rms_fermi_velocity_1e5_m_per_s": null, "resistivity_times_mean_free_path_1e-16_ohm_m2": null}, "ground_state": {"method": "r²SCAN", "program": "dft", "energy_above_hull_meV_per_atom": 64, "magnetic_order": "antiferromagnetic", "kind_of_order_is_decided_in_this_method": false}, "notes_on_the_results": {"notes": ["The sums over the Fermi surface are at 300 K, without spin–orbit coupling. The plasma frequency is Drude's, unscreened. All electrons are taken to have one mean free path λ, which isn't calculated. Correlations that make electrons heavier are left out. The figures below failed a check, so they are only a guide, and aren't given as values.", "The plasma frequency is 3.69 eV at 24° from [111], 3.42 at 8° from [1−10] and 2.96 at 17° from c, with a root mean square of 3.37. The root-mean-square velocity is 2.64 × 10⁵ m/s. On their own k-mesh, these sums have 0.71 states per eV and atom at the Fermi level.", "The resistivity times λ is 12.2 × 10⁻¹⁶ Ω m² at 16° from [111], 13.6 at 11° from [1−10] and 18.1 at 20° from c, with a harmonic mean of 14.2.", "These figures aren't settled: between the two densest k-meshes that were used, the lowest, the middle and the highest plasma frequency differ by 0.16, 0.26 and 0.27 eV, and their root mean square by 7%.", "These figures fail our check of the slopes at some points, where the interpolated ones are about 10% too shallow.", "The remaining notes are on the crystal's structure and ground state.", "The magnetic order is undecided, since the lowest states are too close to rank with confidence. DFT often gives a metal weak moments that the real one lacks, so this one's may not be real."]}, "run_times": {"this_property": ["r²SCAN single point with band energies, 82 runs (24 atoms, 384 k-points, spin-polarised): from 2.2 min (bands at 177 k-points) to 11 min (bands at 179 k-points) on 16 vCPUs, summing to 8.1 h.", "BoltzTraP2, band interpolation and Boltzmann transport, 4 runs (24 atoms): from 10 s (30 bands, 136 irreducible k-points) to 64 s (32 bands, 3,042 irreducible k-points) on 4 vCPUs (AMD EPYC), summing to 1.8 min.", "BoltzTraP2, band interpolation and Boltzmann transport (24 atoms, 34 bands, 8,318 irreducible k-points): 3.8 min on 32 vCPUs (AMD EPYC).", "Together these used 131 vCPU-hours."]}}